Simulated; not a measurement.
{"formula": "InSbSe3", "space_group": "Pnma", "property": "surface energy and band edges", "of": {"face": "(1 0 3)", "termination": "half a plane of Se, with Se at 0.20 Å, In at 1.56 Å, Sb at 1.69 Å, Se at 1.82 Å, Sb at 1.93 Å, InSe at 2.67 Å, half a plane of Se at 2.99 Å and Se at 3.22 Å beneath it as cut"}, "method": {"name": "r²SCAN+rVV10 on a slab, with HSE06 for the band edges that are marked so", "program": "dft", "known_error": "In our tests on ten faces, ionisation energies were on average 0.4 eV off in HSE06 and 0.8 in r²SCAN, and up to 1.1 and 1.7 too low (MgO), and seven faces' affinities 0.3 and 0.4 eV off on average, and up to 0.9 and 1.2; the surface energy is untested."}, "notes": ["The band edges are the crystal's own, and leave out the face's states in the gap.", "Layers, chains or molecules can stay where the learned potential left them, with forces under the limit, so the outer atoms' moves are unsure.", "The cut isn't flat, but goes round some atoms.", "The cut breaks 3.1 In–Se (2.68 Å) bonds per nm², besides 4.6 Sb–Se (3.32 Å) contacts, for the two new faces together.", "The slab is bare and stoichiometric. A learned potential (PET-OMat) chose its cut and starting positions, from which r²SCAN+rVV10 relaxed it, with its middle held. A reconstruction may have been missed.", "The values leave out spin–orbit coupling.", "The remaining notes are on the crystal's structure and ground state.", "The gap in r²SCAN+rVV10 is typically 20 to 30% too narrow, by our tests."], "caution": "Some of these results are doubtful; see the notes after them.", "structure": {"cell": {"a": 9.744, "b": 4, "c": 13.904}, "sites": [["In", "4c", 0.1481, 0.25, 0.0454], ["Sb", "4c", 0.0288, 0.25, 0.6429], ["Se", "4c", 0.0048, 0.25, 0.8811], ["Se", "4c", 0.161, 0.25, 0.4771], ["Se", "4c", 0.3065, 0.25, 0.2069]], "relaxed_in": "r²SCAN+rVV10", "starting_structure": "a calculated one from the Materials Project", "slab": {"atoms": 100, "thickness_A": 20.9, "surface_cell": {"a": 4.0, "b": 32.37, "gamma": 90.0}}}, "values": {"surface_energy_J_per_m2": 0.35, "ionisation_energy_eV": 5.94, "electron_affinity_eV": 4.67, "ionisation_energy_hse06_eV": 6.14, "electron_affinity_hse06_eV": 4.51, "gap_at_face_eV": 1.02, "filled_surface_states_above_valence_top_eV": 0.25, "tensile_surface_stress_averaged_over_directions_N_per_m": 0.1, "outer_atoms_move_out_from_slab_middle_A": {"Se": -1.96}}, "ground_state": {"method": "r²SCAN+rVV10", "program": "dft", "energy_above_hull_meV_per_atom": 0, "magnetic_order": "none"}, "notes_on_the_results": {"notes": ["Relaxing moves Se atoms by up to 2.2 Å, so the values are of a face that has rearranged, and may no longer end as it was cut.", "Another cut of this face gives 0.3 J/m²."]}, "run_times": {"this_property": ["The learned potential PET-OMat, first guess at the structure, which DFT may not use (20 atoms): 14 s on 4 vCPUs (AMD EPYC).", "The learned potential PET-OMat, screening and relaxations of candidate slabs, 3 runs (at most 128 atoms): from 1.8 min (1 face) to 5.9 min (13 faces) on 16 vCPUs (AMD EPYC), summing to 9.9 min.", "r²SCAN+rVV10 relaxation in a fixed cell (20 atoms, 8 k-points, cell with vacuum, 9 steps): 2.3 min on 4 vCPUs (Intel Xeon Platinum 8124M).", "r²SCAN+rVV10 relaxation in a fixed cell, 7 runs (cell with vacuum): from 46 s (40 atoms, 8 k-points, 6 steps) to 4.1 min (100 atoms, 6 k-points, 8 steps) on 16 vCPUs, summing to 13 min.", "r²SCAN+rVV10 single point, 4 runs (20 atoms): from 13 s (6 k-points, cell with vacuum) to 19 s (30 k-points) on 4 vCPUs, summing to 62 s.", "r²SCAN+rVV10 single point, 12 runs: from 16 s (20 atoms, 63 k-points) to 2.8 min (100 atoms, 7 k-points, cell with vacuum) on 16 vCPUs (Intel Xeon), summing to 11 min.", "r²SCAN+rVV10 single point with band energies, 4 runs (cell with vacuum): from 75 s (60 atoms, 14 k-points, bands at 15 k-points) to 5.3 min (100 atoms, 7 k-points, bands at 15 k-points) on 16 vCPUs, summing to 11 min.", "r²SCAN+rVV10 single point with band energies, 2 runs (20 atoms, bands at 1 k-point): 23 s (20 k-points) and 33 s (32 k-points) on 4 vCPUs (Intel Xeon).", "HSE06 single point with band energies (20 atoms, 32 k-points, bands at 6 k-points): 43 s on 32 vCPUs (AMD EPYC).", "HSE06 single point, 4 runs (cell with vacuum): from 34 s (20 atoms, 6 k-points) to 11 min (60 atoms, 4 k-points) on 16 vCPUs, summing to 22 min.", "Together these used 19 vCPU-hours.", "These runs were for 4 cuts of its faces together."]}}